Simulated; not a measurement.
{"series": "A free film of ZrO2 with faces that come from the fluorite cube's {100}, 2 layers of cations thick, with its lattice free, bare", "what_changes": "the phase and its face", "about": "These values are gathered from the members' own records, and the series may have further members that aren't given here. A pair of members is compared in the methods that have both. The methods disagree on it if two put it in opposite orders, each by more than any stated margin, and it's otherwise too close to tell if one is within that margin. Signs are counted likewise. A percentage is null where the mean size is within the margin. Agreement between methods doesn't show that they're right.", "quantities": [{"quantity": "the film's energy over the compound's usual crystal, in meV per cation", "methods_and_checks": ["Single points, in VASP unless another code is named, on r²SCAN+rVV10 structures that the learned potential PET-MAD searched, at 0 K with static nuclei. One-shot HSE06 is HSE06's energy and levels on r²SCAN+rVV10's orbitals, without self-consistency. r²SCAN+rVV10's bare surface energies, as means over Wulff shapes, against 17 measured on oxides, nearly all by calorimetry on powders: 28% off on average (our mark is 25%), and 7 are too large in size; the changes between them are 79% off (mark 50%), and 37 of 49 go the right way. This missed our marks. The measurements disagree too: monoclinic ZrO2 has 3.45 J/m² by its heat of solution (Radha et al., 2009), and 1.93 by that of adsorbing water (Drazin and Castro, 2015). r²SCAN+rVV10's shifts of the outer atoms, against 18 from diffraction on TiO2, Al2O3, MgO and ZnO: 64% off on average (our mark is 40%), and 12 are too large in size; 16 of 18 have the right sign. This missed our marks. A search with twice the effort, from another seed, found a lower form, by over 0.02 J/m², in 0 of 40 bare films that keep their phase. The largest gain was 0.00 J/m², or 0% of their mean surface energy. The records give the forms so found, but a film with no such start may have missed as much."], "members": [{"member": "monoclinic (P2₁/c), (001)", "note": "It has left its phase, as it was cut.", "r²SCAN+rVV10": 848.5, "r²SCAN": 678.9, "PBEsol": 633.4, "LDA": 823.9, "one-shot HSE06": 562.7, "HSE06": 565.5}, {"member": "polar orthorhombic (Pca2₁), (001)", "note": "It has left its phase, as it was cut. DFT relaxed no start in that phase.", "r²SCAN+rVV10": 853.5, "r²SCAN": 683.8, "PBEsol": 639.5, "LDA": 830.7, "one-shot HSE06": 568.2, "HSE06": 571.0}, {"member": "polar orthorhombic (Pca2₁), (010)", "note": "It has left its phase, as it was cut.", "r²SCAN+rVV10": 853.6, "r²SCAN": 683.9, "PBEsol": 639.6, "LDA": 830.6, "one-shot HSE06": 568.1, "HSE06": 570.8}, {"member": "polar orthorhombic (Pca2₁), (100)", "note": "It has left its phase, as it was cut. DFT relaxed no start in that phase.", "r²SCAN+rVV10": 853.4, "r²SCAN": 683.7, "PBEsol": 639.3, "LDA": 830.3, "one-shot HSE06": 569.6, "HSE06": 572.4}, {"member": "tetragonal (P4₂/nmc), (001)", "r²SCAN+rVV10": 853.5, "r²SCAN": 683.8, "PBEsol": 639.7, "LDA": 831.0, "one-shot HSE06": 570.5, "HSE06": 573.1}, {"member": "tetragonal (P4₂/nmc), (110)", "note": "It has left its phase, as it was cut.", "r²SCAN+rVV10": 848.5, "r²SCAN": 678.9, "PBEsol": 633.4, "LDA": 823.9, "one-shot HSE06": 563.5, "HSE06": 566.4}], "agreement": {"margin": 8.0, "all methods": {"on_each_member's_sign": {"agree": 6, "disagree": 0}, "on_each_pair's_order": {"agree": 0, "disagree": 0, "too_close_to_tell": 15}}, "r²SCAN against r²SCAN+rVV10": {"on_each_member's_sign": {"agree": 6, "disagree": 0}, "on_each_pair's_order": {"agree": 0, "disagree": 0, "too_close_to_tell": 15}, "mean_difference": -170.0, "mean_absolute_difference_as_percent_of_the_mean_size": 19.9, "mean_absolute_difference_in_changes_between_members_as_percent_of_their_mean_size": null}, "PBEsol against r²SCAN+rVV10": {"on_each_member's_sign": {"agree": 6, "disagree": 0}, "on_each_pair's_order": {"agree": 0, "disagree": 0, "too_close_to_tell": 15}, "mean_difference": -214.0, "mean_absolute_difference_as_percent_of_the_mean_size": 25.2, "mean_absolute_difference_in_changes_between_members_as_percent_of_their_mean_size": null}, "LDA against r²SCAN+rVV10": {"on_each_member's_sign": {"agree": 6, "disagree": 0}, "on_each_pair's_order": {"agree": 0, "disagree": 0, "too_close_to_tell": 15}, "mean_difference": -23.4, "mean_absolute_difference_as_percent_of_the_mean_size": 2.8, "mean_absolute_difference_in_changes_between_members_as_percent_of_their_mean_size": null}, "one-shot HSE06 against r²SCAN+rVV10": {"on_each_member's_sign": {"agree": 6, "disagree": 0}, "on_each_pair's_order": {"agree": 0, "disagree": 0, "too_close_to_tell": 15}, "mean_difference": -285.0, "mean_absolute_difference_as_percent_of_the_mean_size": 33.4, "mean_absolute_difference_in_changes_between_members_as_percent_of_their_mean_size": null}, "HSE06 against r²SCAN+rVV10": {"on_each_member's_sign": {"agree": 6, "disagree": 0}, "on_each_pair's_order": {"agree": 0, "disagree": 0, "too_close_to_tell": 15}, "mean_difference": -282.0, "mean_absolute_difference_as_percent_of_the_mean_size": 33.1, "mean_absolute_difference_in_changes_between_members_as_percent_of_their_mean_size": null}}}, {"quantity": "the film's gap, in eV", "methods_and_checks": ["Single points, in VASP unless another code is named, on r²SCAN+rVV10 structures that the learned potential PET-MAD searched, at 0 K with static nuclei. One-shot HSE06 is HSE06's energy and levels on r²SCAN+rVV10's orbitals, without self-consistency. The crystals' ionisation energies in HSE06, one-shot or self-consistent, against 9 from photoemission on oxides and GaN: 7% off on average (our mark is 10%), and 3 are too large in size; the changes between them are 71% off (mark 50%), and 24 of 27 go the right way. This missed our marks. A search with twice the effort, from another seed, found a lower form, by over 0.02 J/m², in 0 of 40 bare films that keep their phase. The largest gain was 0.00 J/m², or 0% of their mean surface energy. The records give the forms so found, but a film with no such start may have missed as much. One-shot gaps are wider than self-consistent ones by 10% in TiO2, 32% in CeO2, and within 5% of them in our other compounds that had both."], "members": [{"member": "monoclinic (P2₁/c), (001)", "note": "It has left its phase, as it was cut.", "r²SCAN+rVV10": 5.08, "one-shot HSE06": 6.33, "HSE06": 6.22}, {"member": "polar orthorhombic (Pca2₁), (001)", "note": "It has left its phase, as it was cut. DFT relaxed no start in that phase.", "r²SCAN+rVV10": 5.08, "one-shot HSE06": 6.34, "HSE06": 6.22}, {"member": "polar orthorhombic (Pca2₁), (010)", "note": "It has left its phase, as it was cut.", "r²SCAN+rVV10": 5.08, "one-shot HSE06": 6.34, "HSE06": 6.22}, {"member": "polar orthorhombic (Pca2₁), (100)", "note": "It has left its phase, as it was cut. DFT relaxed no start in that phase.", "r²SCAN+rVV10": 5.08, "one-shot HSE06": 6.34, "HSE06": 6.22}, {"member": "tetragonal (P4₂/nmc), (001)", "r²SCAN+rVV10": 5.08, "one-shot HSE06": 6.34, "HSE06": 6.22}, {"member": "tetragonal (P4₂/nmc), (110)", "note": "It has left its phase, as it was cut.", "r²SCAN+rVV10": 5.08, "one-shot HSE06": 6.33, "HSE06": 6.22}], "agreement": {"margin": 0.05, "all methods": {"on_each_member's_sign": {"agree": 6, "disagree": 0}, "on_each_pair's_order": {"agree": 0, "disagree": 0, "too_close_to_tell": 15}}, "one-shot HSE06 against r²SCAN+rVV10": {"on_each_member's_sign": {"agree": 6, "disagree": 0}, "on_each_pair's_order": {"agree": 0, "disagree": 0, "too_close_to_tell": 15}, "mean_difference": 1.26, "mean_absolute_difference_as_percent_of_the_mean_size": 24.7, "mean_absolute_difference_in_changes_between_members_as_percent_of_their_mean_size": null}, "HSE06 against r²SCAN+rVV10": {"on_each_member's_sign": {"agree": 6, "disagree": 0}, "on_each_pair's_order": {"agree": 0, "disagree": 0, "too_close_to_tell": 15}, "mean_difference": 1.14, "mean_absolute_difference_as_percent_of_the_mean_size": 22.4, "mean_absolute_difference_in_changes_between_members_as_percent_of_their_mean_size": null}}}, {"quantity": "the mean strain of the free lattice, in per cent", "methods_and_checks": ["Single points, in VASP unless another code is named, on r²SCAN+rVV10 structures that the learned potential PET-MAD searched, at 0 K with static nuclei. One-shot HSE06 is HSE06's energy and levels on r²SCAN+rVV10's orbitals, without self-consistency. It hasn't been checked against measurements. A search with twice the effort, from another seed, found a lower form, by over 0.02 J/m², in 0 of 40 bare films that keep their phase. The largest gain was 0.00 J/m², or 0% of their mean surface energy. The records give the forms so found, but a film with no such start may have missed as much."], "members": [{"member": "monoclinic (P2₁/c), (001)", "note": "It has left its phase, as it was cut.", "r²SCAN+rVV10": -1.31}, {"member": "polar orthorhombic (Pca2₁), (001)", "note": "It has left its phase, as it was cut. DFT relaxed no start in that phase.", "r²SCAN+rVV10": -1.02}, {"member": "polar orthorhombic (Pca2₁), (010)", "note": "It has left its phase, as it was cut.", "r²SCAN+rVV10": -1.24}, {"member": "polar orthorhombic (Pca2₁), (100)", "note": "It has left its phase, as it was cut. DFT relaxed no start in that phase.", "r²SCAN+rVV10": 0.77}, {"member": "tetragonal (P4₂/nmc), (001)", "r²SCAN+rVV10": 0.58}, {"member": "tetragonal (P4₂/nmc), (110)", "note": "It has left its phase, as it was cut.", "r²SCAN+rVV10": -0.58}]}]}